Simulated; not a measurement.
{"formula": "ZrCo3B2", "space_group": "R-3m", "property": "vacancy", "of": {"defect": "Co vacancy", "site": ["Co", "18h", 0.1659, 0.8341, 0.5274], "charge": 0}, "method": {"name": "r²SCAN supercell, relaxed in a fixed cell", "program": "dft", "known_error": "In 25 pure metals the vacancy's energy was 0.3 eV from the measured one on average and up to 1.1 eV off; no alloy or metallic compound was checked, and of magnetic compounds only two oxides, whose O vacancies were 0.3 and 0.9 eV too high."}, "notes": ["It is in a supercell of 108 atoms that repeats every 10.1 Å.", "An element's sites are numbered in the order in which the structure lists them.", "The remaining notes are on the crystal's structure and ground state.", "A measured crystal that otherwise matches it is reported with a distortion to a lower symmetry, which the calculated one lacks.", "r²SCAN puts the magnetic metals Cr, Fe and Co too low in energy beside many of their compounds, so one that has been made can seem unstable, most of all where that element is among its competing phases."], "caution": "Some of these results are doubtful; see the notes after them.", "structure": {"cell": {"a": 8.343, "c": 8.998}, "sites": [["Zr", "3a", 0, 0, 0], ["Zr", "6c", 0, 0, 0.3298], ["Co", "9d", 0.5, 0, 0.5], ["Co", "18h", 0.1659, 0.8341, 0.5274], ["B", "18f", 0.3746, 0, 0]], "relaxed_in": "r²SCAN", "starting_structure": "a measured one from the Crystallography Open Database"}, "values": {"formation_energy_with_its_atom_put_in_its_element_eV": 2.22, "the_same_with_no_atom_moved_eV": 2.54, "element_as": "ferromagnetic fcc Co (space group Fm-3m, lower in r²SCAN than its usual form)", "change_of_net_moment_muB": 0.0}, "ground_state": {"method": "r²SCAN", "program": "dft", "energy_above_hull_meV_per_atom": 47, "magnetic_order": "none"}, "notes_on_the_results": {"notes": ["Of the sites that DFT relaxed, the cheapest is Co2.", "Relaxing moves the nearest atoms: 4 B by between 0.04 Å inwards and 0.12 Å outwards; 2 Co by 0.05 Å inwards.", "A learned potential (PET-OMat) gave DFT its first guesses, and found no other low minimum by pushing the atoms around this vacancy. Also relaxed: Co1, 0.40 eV higher (its largest move is B's 0.12 Å). That comparison is only on the relaxation's coarser k-points.", "The crystal lies above a mixture that has elemental Co, so Co's chemical potential in it may be above the element's, which would raise the energy by as much.", "The remaining notes are on the crystal's structure and ground state.", "The crystal's relaxation began in space group R-3 with 18 atoms in the primitive cell, and ended within 0.03 Å of the higher symmetry of space group R-3m."]}, "run_times": {"this_property": ["The learned potential PET-OMat, relaxations of a supercell with a vacancy (107 atoms, 2 defect positions): 68 s on 16 vCPUs (AMD EPYC).", "r²SCAN relaxation in a fixed cell, 3 runs (18 k-points): from 98 s (107 atoms, 5 steps) to 5.4 min (107 atoms, 6 steps) on 16 vCPUs (Intel Xeon), summing to 11 min.", "r²SCAN single point, 8 runs: from 81 s (107 atoms, 18 k-points) to 30 min (107 atoms, 18 k-points, spin-polarised) on 16 vCPUs (Intel Xeon), summing to 83 min.", "r²SCAN single point (18 atoms, 108 k-points): 33 s on 4 vCPUs (Intel Xeon).", "Together these used 25 vCPU-hours.", "Its runs, timed or not, include those on the perfect crystal, but not any shared ones behind its element's energy."]}}